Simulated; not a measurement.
{"formula": "Rb3NaZn2F9", "space_group": "P-3m1", "property": "Bader charges", "method": {"name": "r²SCAN, with Bader's analysis of the density", "program": "our DFT code", "known_error": "In our tests on over 100 crystals, our DFT code's and VASP's mean charges of an element differed by 0.01 e in the median, and by about 0.3 e at most, in perchlorates, where our DFT code's match a calculation with all the electrons."}, "notes": ["A Bader charge is not an oxidation state: in a salt it's usually smaller, and in an alloy it also counts how the atoms share the space.", "Our own script averages the atoms' charges, and gives any maximum of the density on a bond between two like atoms of a non-metal or metalloid to those atoms.", "Electrons between the atoms, as in an electride, count as an atom's unless the density has a maximum there.", "The remaining notes are on the crystal's structure and ground state.", "Without a U, r²SCAN can turn an insulating oxide or halide with moments into a metal.", "r²SCAN can give a metal moments that are too large, or that the real one lacks, and can choose the wrong order."], "caution": "The crystal's structure or ground state is in some doubt; see the notes after the results.", "structure": {"cell": {"a": 5.867, "c": 7.252}, "sites": [["Rb", "1a", 0, 0, 0], ["Rb", "2d", "1/3", "2/3", 0.3443], ["Na", "1b", 0, 0, 0.5], ["Zn", "2d", "1/3", "2/3", 0.8402], ["F", "3e", 0.5, 0, 0], ["F", "6i", 0.1761, 0.8239, 0.6884]], "relaxed_in": "r²SCAN", "starting_structure": "a calculated one from the Alexandria database"}, "values": {"mean_charges_e": {"Rb": 0.9, "Na": 0.9, "Zn": 1.62, "F": -0.76}, "mean_basin_volumes_Å3": {"Rb": 22.5, "Na": 7.6, "Zn": 7.9, "F": 13.9}}, "ground_state": {"method": "r²SCAN", "program": "our DFT code", "energy_above_hull_meV_per_atom": 5, "magnetic_order": "ferromagnetic", "kind_of_order_is_decided_in_this_method": false}, "notes_on_the_results": {"notes": ["The remaining notes are on the crystal's structure and ground state.", "The magnetic order is undecided, since the lowest states are too close to rank with confidence.", "The Zn ions lie on a symmetry axis and, by a rough count from the net moment, may have their d level partly filled, and no run started from a Jahn–Teller distortion that alternates from ion to ion. So r²SCAN could have missed a gap that needs such a distortion, or an order of the orbitals or charges.", "The ground state's Fermi level lies about 0.2 eV below a gap of about 6.0 eV, with 1 hole between them for every 15 atoms."]}, "run_times": {"this_property": ["Our DFT code, r²SCAN single point with Bader charges (15 atoms, 486 k-points, spin-polarised): 30 s on 16 vCPUs (Intel Xeon)."]}}